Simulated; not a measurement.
{"formula": "Ba6NiRh", "space_group": "R-3", "property": "magnetic ground state among collinear orders", "method": {"name": "r²SCAN", "program": "dft", "known_error": "On metals of V to Ni other than oxides and halides in our tests, it told rightly whether a magnet has a net moment or is an antiferromagnet in 82 of 96, made strong magnets' net moments 14% too large on average, and gave moments to 13 of 22 that have no magnetic order. Its competing phases and elements may have used any of our builds. Put on one zero, their energies agreed within 0.13 meV per atom in nine of ten, but about one magnetic run in fifty ended in another state."}, "notes": ["The moments are spins alone, and a site's is that within a sphere whose radius is about 0.4 of its atom's shortest bond.", "Moments that are too large can reverse the polarisation's sign, as they do in iron.", "In our tests r²SCAN made most magnetic metals' net moments too large, a few by over half. A weak moment can be several times too large, and even a large one may not be real."], "caution": "Some of these results are doubtful; see the notes after them.", "values": {"magnetic_order": "ferromagnetic", "kind_of_order_is_decided_in_this_method": false, "net_moment_μB_per_formula_unit": 1.05, "magnetisation_T": 0.032, "site_moments_μB": {"Ni": 0.14, "Rh": 0.05}, "spin_polarisation_at_fermi_level_percent": -8, "list_of_orders": [{"order": "parallel spins", "energy_meV_per_magnetic_atom": 0}, {"order": "no moments", "energy_meV_per_magnetic_atom": 43}]}, "structure": {"cell": {"a": 7.709, "c": 22.139}, "sites": [["Ba", "18f", 0.0032, 0.3511, 0.2491], ["Ni", "3a", 0, 0, 0], ["Rh", "3b", 0, 0, 0.5]], "relaxed_in": "r²SCAN", "starting_structure": "a calculated one from the Alexandria database"}, "ground_state": {"method": "r²SCAN", "program": "dft", "energy_above_hull_meV_per_atom": 69}, "notes_on_the_results": {"notes": ["By their coarse meshes of k-points, the list's energies can be several meV off.", "The polarisation is averaged over about 0.1 eV, and is negative since it favours the minority spin.", "The magnetic order is undecided, since the lowest states are too close to rank with confidence. One of them has a net moment of 0.5 μB per formula unit, and the values are for another.", "No state is clearly lower than this one, of those found from five collinear starts. The list's distances and energies, per Ni, are from rougher runs with fewer k-points, on the structure relaxed from parallel spins. With the two compared states relaxed and with the full k-points, the best other state lies 53 meV per Ni higher. Most of the moment lies outside the spheres of the atoms that count as magnetic, so these energies aren't couplings between those atoms' spins. One rougher run, whose opposed spins are slight within the atomic spheres, ended 2.4 meV per Ni above parallel spins, and isn't counted among the other states. So parallel spins may lead by less or not at all."]}}